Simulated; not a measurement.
{"formula": "Zn2SnS4", "space_group": "I-42m", "property": "second-order optical susceptibility", "method": {"name": "r²SCAN perturbation theory to third order, for the electrons at low frequency with the ions held", "program": "The DFT code, with our own scripts for the figures over directions", "known_error": "In our tests on 17 crystals with gaps over 1.5 eV in r²SCAN, a main entry was typically 15% from the one measured with infrared light and at worst 3 times it, in NaNO₂, and small entries were far rougher."}, "notes": ["The response has local fields but no excitons, and keeps r²SCAN's own gap, which is about 2.2 eV on its k-mesh, though a mesh can miss the band edges.", "d is half of χ⁽²⁾, in Voigt's notation with x, y and z along a, b and c. Symmetry, and Kleinman's at low frequency, gives the entries that aren't listed, and all change sign in the inverted crystal.", "A powder's d is Kurtz and Perry's root mean square over orientations, which ignores phase matching. The largest d is a size, without its sign.", "A direction in square brackets is a lattice vector's.", "The values leave out spin–orbit coupling.", "The remaining notes are on the crystal's structure and ground state.", "The gap in r²SCAN is typically 20 to 30% too narrow, by our tests."], "values": {"powder_d_pm_per_V": 19.3, "largest_d_with_pump_and_harmonic_polarised_alike_pm_per_V": 26.4, "light_polarised_for_that_d": "along [221]", "d_pm_per_V": {"d14": -22.9}, "refractive_indices_for_light_polarised": {"across c": 2.358, "along c": 2.42}, "miller_ratio_pm_per_V": 0.191}, "structure": {"cell": {"a": 5.428, "c": 10.711}, "sites": [["Zn", "4d", 0, 0.5, 0.25], ["Sn", "2a", 0, 0, 0], ["S", "8i", 0.2385, 0.2385, 0.3752]], "relaxed_in": "r²SCAN", "starting_structure": "a calculated one, made by putting other elements into a structure from the Materials Project or the Crystallography Open Database and relaxing it with the learned potential PET-OMat"}, "ground_state": {"method": "r²SCAN", "program": "dft", "energy_above_hull_meV_per_atom": 42, "magnetic_order": "none"}, "notes_on_the_results": {"notes": ["Miller's ratio is the powder's d over the cube of the mean linear susceptibility. The run bounds its own numerical error at 0.01 pm/V in an entry of d."]}, "run_times": {"this_property": ["r²SCAN DFPT Raman tensors and χ⁽²⁾ with their ground state (7 atoms, 5×5×5 k-mesh, 6×6×6 k-mesh for the density and further k-points of its own for the field's response): 1.7 min on 16 vCPUs (Intel Xeon)."]}}